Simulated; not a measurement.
{"subject": "Segregation of B to the coincidence interface of Ru(0001) with two sheets of graphene", "series": ["Guests at the coincidence interface of Ru(0001) with two sheets of graphene, in which the guest changes", "B at the interfaces of Ru (hcp), in which the other material or the faces that meet changes"], "method": "Plane-wave PAW r²SCAN+rVV10 in our DFT code, at a cutoff of 450 eV, with no spin–orbit coupling, zero-point energy or entropy. The periodic cell has 155 sites and one guest for every 0.82 nm² of the interface, 9.7 Å from its images. Its size is fixed, and its second interface, whose atoms are held, is 15.4 Å away across the Ru. The learned potential PET-MAD proposed forms at the interface from 68 starts. r²SCAN+rVV10 relaxed 6 of those forms, mostly the likeliest to be lowest. The perfect crystal, in a cell of 96 sites, was searched likewise. The starts had the guest both on sites and in holes, and an atom that it replaces goes to the perfect crystal. A guest beside a vacancy wasn't tried, and a large one may lie lower there. Nor was it tried on the sites of the C or inside that, where it may lie lower. Relaxations ran to 0.015 eV/Å, looser than the program's default, on 6 k-points with a Gaussian smearing of 0.25 eV. Each energy is a single point on 31 k-points, at a smearing of 0.15 eV, with a search for lower electronic states, extrapolated to no smearing. In those the program solves a few k-points and interpolates to the rest, which isn't its default, and the search's trials take a coarser mesh. The other cells' meshes are about as dense. The other methods are such single points on r²SCAN+rVV10's lowest structures, scaled to their own volume of Ru: rev-vdW-DF2 (390 eV, lengths × 1.0054) and RPBE+D4 (390 eV, lengths × 1.0022). Neighbours are an element's atoms up to 1.25 times as far as its nearest. A segregation energy is a form's energy less that of the guest's lowest form in the perfect crystal, so a negative one means that the interface binds it. Whether the guest would dissolve or precipitate isn't tested.", "known_errors": "In our tests on 6 cases at interfaces, twice the area moved the lowest segregation energy by 0.04 eV on average (8% of the mean size, and at most 0.11 eV), and the change in the work of separation by 0.07 eV on average (8% of the mean size, and at most 0.18 eV). Harder searches on other potentials found a form over 0.05 eV lower, in the bulk or at the interface, in none of 20 random cases, and on the faces in 4 of 20. None of those tests had a compound wire or SiO2. ", "lab_check": "Too few measurements could be compared to pass or fail our segregation energies at interfaces. Against the only one, a loosely measured enthalpy at Al's interface with Al₂O₃, r²SCAN bound the guest too weakly, by 57% of the measured size.", "clean_interface": {"method": "r²SCAN+rVV10", "surface_cells_of_wire_and_partner": [13, 16], "angle_between_their_shortest_lattice_vectors_deg": 13.9, "wire_strain_percent": 0, "partner_principal_strains_percent": [-1.0, -1.0], "wire_thickness_A": 15.4, "partner_thickness_A": 6.3, "wire_atoms_in_a_full_layer": 13, "wire_atoms_added_at_the_interface": 0, "wires_outer_layers": [{"atoms": 13, "spacing_from_the_partners_first_layer_A": 2.46}], "pairs_across_the_interface": {"Ru-C": {"shortest_A": 2.22, "within_2.66_A": {"pairs_per_nm2": 19.5, "mean_A": 2.38}}}, "work_of_separation_J_m2": 0.72, "work_of_parting_one_layer_within_the_wire_J_m2": 6.76, "found_by": "learned potentials' searches over translations and the number of the wire's atoms, with the lowest forms relaxed in r²SCAN+rVV10. The orientation and termination were chosen, and the interface was kept sharp."}, "doubts": ["Some of these results are doubtful; see the notes after them."], "in_the_perfect_crystal": [{"form": "interstitial", "r²SCAN+rVV10": {"nearest_site_of_the_clean_cell_A": 1.88, "guest_to_neighbours_A": {"Ru": [2.01, 2.01, 2.01, 2.01, 2.01, 2.01]}, "guest_Voronoi_volume_A3": 8.1, "largest_move_of_the_host_A": 0.13, "guest_Bader_charge_e": -0.11}}, {"form": "in place of Ru", "r²SCAN+rVV10": {"site_without_the_guest": {"neighbours": "12 Ru at a mean 2.66 Å", "Voronoi_volume_A3": 13.4}, "guest_off_that_site_A": 0.59, "guest_to_neighbours_A": {"Ru": [2.21, 2.21, 2.46, 2.47, 2.47, 2.47, 2.76, 2.76]}, "guest_Voronoi_volume_A3": 12.7, "largest_move_of_the_host_A": 0.06, "guest_Bader_charge_e": -0.16, "above_the_lowest_eV": 1.05}}], "at_the_interface": [{"form": "in place of Ru, 1.3 Å from the plane (the roomiest site)", "such_places_per_nm2": 3.66, "r²SCAN+rVV10": {"site_without_the_guest": {"neighbours": "9 Ru at a mean 2.64 Å and 8 C at a mean 3.23 Å", "Voronoi_volume_A3": 14.4}, "guest_off_that_site_A": 0.52, "guest_to_neighbours_A": {"Ru": [2.16, 2.16, 2.35, 2.43, 2.46]}, "guest_Voronoi_volume_A3": 13.6, "largest_move_of_the_host_A": 0.11, "guest_Bader_charge_e": -0.21, "segregation_energy_eV": -0.75}}, {"form": "in place of Ru, 1.7 Å from the plane", "such_places_per_nm2": 3.66, "r²SCAN+rVV10": {"site_without_the_guest": {"neighbours": "3 C at a mean 2.65 Å and 9 Ru at a mean 2.66 Å", "Voronoi_volume_A3": 13.5}, "guest_off_that_site_A": 0.6, "guest_to_neighbours_A": {"Ru": [2.15, 2.15, 2.37, 2.4, 2.43]}, "guest_Voronoi_volume_A3": 13.4, "largest_move_of_the_host_A": 0.5, "guest_Bader_charge_e": -0.2, "segregation_energy_eV": -0.65}}, {"form": "in place of Ru, 1.8 Å from the plane", "such_places_per_nm2": 3.66, "r²SCAN+rVV10": {"site_without_the_guest": {"neighbours": "3 C at a mean 2.52 Å and 9 Ru at a mean 2.67 Å", "Voronoi_volume_A3": 13.1}, "guest_off_that_site_A": 0.66, "guest_to_neighbours_A": {"Ru": [2.13, 2.14, 2.32, 2.38, 2.52]}, "guest_Voronoi_volume_A3": 12.9, "largest_move_of_the_host_A": 0.33, "guest_Bader_charge_e": -0.18, "segregation_energy_eV": -0.57}}, {"form": "in place of Ru, 1.8 Å from the plane", "such_places_per_nm2": 3.66, "r²SCAN+rVV10": {"site_without_the_guest": {"neighbours": "3 C at a mean 2.55 Å and 9 Ru at a mean 2.66 Å", "Voronoi_volume_A3": 13.1}, "guest_off_that_site_A": 0.6, "guest_to_neighbours_A": {"Ru": [2.11, 2.15, 2.31, 2.44, 2.47]}, "guest_Voronoi_volume_A3": 13.0, "largest_move_of_the_host_A": 0.42, "guest_Bader_charge_e": -0.18, "segregation_energy_eV": -0.5}}, {"form": "in place of Ru, 1.3 Å from the plane (the tightest site)", "such_places_per_nm2": 1.22, "r²SCAN+rVV10": {"site_without_the_guest": {"neighbours": "4 C at a mean 2.60 Å and 9 Ru at a mean 2.65 Å", "Voronoi_volume_A3": 12.8}, "guest_off_that_site_A": 0.56, "guest_to_neighbours_A": {"Ru": [2.13, 2.13, 2.26, 2.52, 2.53]}, "guest_Voronoi_volume_A3": 12.7, "largest_move_of_the_host_A": 0.32, "guest_Bader_charge_e": -0.18, "segregation_energy_eV": -0.44}}, {"form": "near a site of Ru, whose atom it has pushed into a hole, 2.0 Å from the plane", "such_places_per_nm2": 3.66, "r²SCAN+rVV10": {"site_without_the_guest": {"neighbours": "9 Ru at a mean 2.64 Å and 8 C at a mean 3.23 Å", "Voronoi_volume_A3": 14.4}, "guest_off_that_site_A": 0.75, "guest_to_neighbours_A": {"Ru": [1.96, 2.03, 2.11, 2.12]}, "guest_Voronoi_volume_A3": 10.4, "largest_move_of_the_host_but_for_the_pushed_atom_A": 0.33, "guest_Bader_charge_e": 0.14, "segregation_energy_eV": -0.37}}], "lowest_form": {"segregation_energy_eV": {"r²SCAN+rVV10": -0.75, "rev-vdW-DF2": -0.66, "RPBE+D4": -0.34}, "agreement": "The methods agree on the sign. In r²SCAN+rVV10, rev-vdW-DF2 and RPBE+D4 the interface binds the guest. They span 0.41 eV, or 55% of the largest.", "second_code": "On the same structures and the relaxations' k-points, VASP's r²SCAN+rVV10 differs from our DFT code's by -0.025 eV, or 3.3% of the value."}, "structure": {"about": "The lowest form at the interface, relaxed in r²SCAN+rVV10, in Å, from the guest outwards. The interface is normal to z.", "cell": [[9.439, 2.335, 0.0], [-6.742, 7.006, 0.0], [-5.394, 1.557, 21.679]], "atoms": "B 0.00 0.00 0.00; Ru 1.35 0.52 -1.60; Ru -1.36 0.52 -1.59; Ru -0.02 -1.77 -1.54; Ru 1.32 2.00 0.46; Ru -1.32 2.02 0.46; Ru 2.67 -0.29 0.50; Ru -2.69 -0.26 0.49; Ru 1.30 -2.59 0.50; Ru -1.36 -2.59 0.52; Ru 0.00 2.86 -1.55; C -0.73 -1.09 3.21; C 0.61 -1.47 3.13; C -1.07 0.26 3.35; C 1.61 -0.50 3.16; Ru 2.69 -1.82 -1.55; Ru -2.69 -1.82 -1.55; C -0.07 1.24 3.42; C 1.28 0.86 3.31; Ru -0.01 -0.26 -3.69; C -1.73 -2.05 2.92; C -2.41 0.65 3.13; C 0.95 -2.81 2.77; C 2.94 -0.87 2.83; Ru 2.70 2.84 -1.56; C -0.41 2.61 3.29; Ru -2.70 2.86 -1.56; C 2.28 1.83 3.12; Ru 4.03 0.52 -1.56; Ru -4.05 0.53 -1.56; Ru 1.34 2.09 -3.71; C -3.41 -0.31 2.86; Ru -1.35 2.09 -3.71; C -3.08 -1.66 2.83; C -2.75 2.01 3.03; Ru 2.70 -0.27 -3.71; Ru -4.06 2.12 0.47; Ru -2.72 -0.27 -3.71; C -1.41 -3.41 2.76; C -1.75 2.98 3.08; Ru -1.35 -4.15 -1.55; Ru 1.33 -4.15 -1.57; C -0.07 -3.81 2.73; Ru 1.34 -2.59 -3.69; Ru -1.36 -2.59 -3.69; C 0.60 3.57 3.11; C 2.29 -3.23 2.72; C 1.94 3.19 3.06; C 3.62 1.45 2.87; C 3.31 -2.25 2.73; C 3.96 0.09 2.79; Ru 4.08 -2.63 0.53; Ru -5.35 -0.27 0.51; Ru 5.36 -0.27 0.45; C -4.09 2.40 2.71; C -4.79 0.07 2.75; Ru 4.04 2.08 -3.69; Ru -4.05 2.08 -3.69; Ru 5.38 -1.83 -1.56; C -5.13 1.44 2.70; C 5.33 -0.31 2.68; Ru 1.34 0.52 -5.83; Ru -1.36 0.52 -5.83; Ru 4.03 -2.59 -3.68; C 4.65 -2.67 2.79; Ru -0.01 -1.81 -5.82; C 0.33 -0.07 6.43; C -0.68 -1.04 6.36; Ru -0.01 2.86 -5.82; C 5.67 -1.69 2.73; Ru 5.39 -0.26 -3.69; C 1.68 -0.46 6.36; C -0.01 1.30 6.50; Ru 2.69 -1.81 -5.82; Ru -2.70 -1.82 -5.82; C -2.03 -0.65 6.35; C -0.35 -2.40 6.25; C -1.36 1.69 6.43; C 2.01 -1.82 6.25; C -2.37 0.72 6.36; C 1.00 -2.79 6.19; C 1.01 2.27 6.43; C 2.69 0.52 6.35; Ru 2.69 2.86 -5.83; Ru -2.71 2.86 -5.83; C 2.36 1.88 6.36; Ru -6.75 2.02 0.48; Ru 4.04 0.52 -5.83; Ru -4.05 0.52 -5.83; C -3.04 -1.62 6.27; C -1.36 -3.38 6.23; Ru 6.77 -2.57 0.50; C -1.70 3.05 6.36; Ru 1.34 -4.15 -5.82; C -6.50 1.82 2.73; C -3.71 1.11 6.25; C 0.67 3.63 6.36; C 3.36 -2.20 6.23; C -2.70 -2.98 6.26; C 4.04 0.13 6.27; C -0.68 4.02 6.35; C 4.37 -1.23 6.26; C -4.39 -1.23 6.26; C -3.04 3.44 6.25; C -4.05 2.47 6.19; C -4.73 0.13 6.23; C 7.01 -2.09 2.79; Ru -0.01 -0.26 -7.95; Ru -6.75 2.08 -3.69; Ru 6.74 -2.59 -3.69; Ru 5.39 -1.81 -5.82; Ru 1.34 2.08 -7.96; Ru -1.35 2.08 -7.96; Ru 2.69 -0.26 -7.96; Ru -2.70 -0.26 -7.96; Ru 1.34 -2.59 -7.96; Ru -1.36 -2.59 -7.96; C 5.72 -1.62 6.27; C -5.40 2.86 6.15; C -6.07 0.52 6.25; C -6.41 1.88 6.19; Ru 4.04 2.08 -7.96; Ru -4.05 2.08 -7.96; Ru 4.04 -2.59 -7.96; Ru -0.01 1.30 9.53; Ru 5.39 -0.26 -7.97; Ru 1.35 -1.04 9.54; Ru -1.36 -1.04 9.54; Ru 2.69 1.30 9.54; Ru -2.71 1.29 9.54; Ru 8.08 -1.81 -5.83; Ru 1.34 0.52 -10.09; Ru -1.36 0.52 -10.09; C -7.76 2.27 6.25; Ru -0.01 -1.81 -10.09; Ru -1.36 3.64 9.54; Ru 4.04 -1.04 9.54; Ru -4.06 -1.04 9.54; Ru -2.70 -3.36 9.54; Ru -0.01 2.86 -10.09; Ru 2.69 -1.82 -10.09; Ru 6.73 -2.59 -7.96; Ru 2.69 2.86 -10.09; Ru 4.04 0.52 -10.10; Ru -4.05 0.52 -10.09; Ru -4.05 3.63 9.55; Ru 1.34 -4.15 -10.09; Ru -5.41 1.30 9.55; Ru 5.39 -1.81 -10.10; Ru 4.04 -4.15 -10.09; Ru 6.73 0.52 -10.10; Ru -6.75 3.64 9.55; Ru -8.10 1.31 9.54; Ru 9.43 -2.59 -7.96; Ru 8.08 -1.82 -10.09"}, "notes_on_the_results": {"doubts": ["In RPBE+D4, at the interface, the program questioned a state or an energy (dispersion_reference_change)."]}, "run_times": ["r²SCAN+rVV10 stresses of the perfect crystal, for its lattice, in our DFT code (2 atoms): 25 s on 16 vCPUs (AMD EPYC).", "relaxations with the learned potential PET-MAD, which propose the guest's sites, 2 runs (96 to 155 atoms): 121 to 583 s each on 16 vCPUs (AMD EPYC, Intel Xeon).", "r²SCAN+rVV10 relaxation in our DFT code, 12 runs (96 to 156 atoms): 91 to 1,790 s each on 8 vCPUs (AMD EPYC, Intel Xeon).", "r²SCAN+rVV10 single point, with a search for lower electronic states, in our DFT code, 3 runs (96 to 97 atoms): 714 to 891 s each on 8 vCPUs (AMD EPYC, Intel Xeon).", "rev-vdW-DF2 stresses of the perfect crystal, for its lattice, in our DFT code (2 atoms): 16 s on 16 vCPUs (AMD EPYC).", "rev-vdW-DF2 single point, with a search for lower electronic states, in our DFT code, 2 runs (96 to 97 atoms): 457 to 487 s each on 8 vCPUs (AMD EPYC, Intel Xeon).", "RPBE+D4 stresses of the perfect crystal, for its lattice, in our DFT code (2 atoms): 14 s on 16 vCPUs (AMD EPYC).", "RPBE+D4 single point, with a search for lower electronic states, in our DFT code, 2 runs (96 to 97 atoms): 320 to 1,085 s each on 8 vCPUs (AMD EPYC, Intel Xeon).", "r²SCAN+rVV10 single point, with a search for lower electronic states, in our DFT code, 7 runs (155 to 156 atoms): 555 to 1,586 s each on 16 vCPUs (AMD EPYC, Intel Xeon).", "rev-vdW-DF2 single point, with a search for lower electronic states, in our DFT code (155 atoms): 24 s on one H100.", "rev-vdW-DF2 single point, with a search for lower electronic states, in our DFT code (155 atoms): 34 s on one H200.", "RPBE+D4 single point, with a search for lower electronic states, in our DFT code (155 atoms): 23 s on one H100.", "RPBE+D4 single point, with a search for lower electronic states, in our DFT code (155 atoms): 34 s on one H200."]}